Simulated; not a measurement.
{"formula": "TbErAg2Se4", "space_group": "Cmm2", "property": "point defect", "of": {"defect": "Mg on Er's site"}, "method": {"name": "r²SCAN supercell at one k-point, searched from several starting structures in PBEsol, corrected for its size, and set against HSE06's band edges", "program": "VASP 6.6.1, with our DFT code for the band edges and the permittivity, and pydefect 0.10.1 for the correction", "known_error": "Twenty-four acceptors' levels were 0.26 eV from measured ones on average, and mostly too deep; formation energies were 0.5 eV off for Schottky and Frenkel pairs, nearly all in halides, and a like calculation of neutral oxygen vacancies was 0.8 eV off."}, "notes": ["Charges from +1 to −1 were calculated, in a supercell of 48 atoms whose images lie 9.6 Å apart. There, at one mean-value k-point, away from Γ, VASP relaxed eight defect structures with PBEsol, and then, with r²SCAN, the best at each charge that the defect held. A relaxation stops, often at its first step in the second functional, once it is predicted to gain under 4 meV more in the first or 8 meV in the second, and that gain is counted. One that runs out of steps may have up to 50 meV left. The size correction (after Kumagai and Oba) uses a static permittivity of 17.3 to 17.9 by axis.", "Only the nearest neighbours are listed, so longer bonds may be left out.", "The remaining notes are on the crystal's structure and ground state.", "Tb and Er are calculated as trivalent, with their 4f electrons held in the core, so those moments and levels are left out. Their PAW files are pslibrary's, regenerated with an added f projector that was set by agreement with VASP.", "r²SCAN puts Cu's and Ag's filled d levels too high, so such a compound's gap is typically 0.6 to 1.1 eV too narrow, and can close."], "values": {"host_band_gap_eV": 1.82, "stable_charges": [0, -1], "transition_levels": [{"charges": "0/-1", "above_valence_band_eV": 0.02, "below_conduction_band_eV": 1.8, "kind": "shallow acceptor"}], "formation_energy_with_fermi_level_at_valence_band_top_eV": {"0": 0.73, "-1": 0.76}, "formation_energy_with_fermi_level_in_mid_gap_eV": -0.16, "growth_for_these_energies": {"favours_the_defect": "most", "chemical_potentials_from_elements_at_0_K_eV": {"Mg": -2.9, "Er": -5.44}, "in_equilibrium_with": ["solid TbAgSe₂ (structure by analogy)", "solid AgSe₂ (structure by analogy)", "solid Ag₂Se from the Materials Project", "solid MgSe from the Materials Project"]}}, "structure": {"cell": {"a": 9.553, "b": 9.552, "c": 4.262}, "sites": [["Ag", "4c", 0.25, 0.25, 0], ["Tb", "2a", 0, 0, 0.2108], ["Er", "2b", 0, 0.5, 0.7845], ["Se", "4d", 0.204, 0, 0.7191], ["Se", "4e", 0, 0.3005, 0.2757]], "relaxed_in": "r²SCAN", "starting_structure": "a calculated one from the Open Quantum Materials Database"}, "ground_state": {"method": "r²SCAN", "program": "our DFT code", "energy_above_hull_meV_per_atom": 0, "magnetic_order_without_4f_moments": "none"}, "notes_on_the_results": {"notes": ["Aligned by the mean electrostatic potential, HSE06's valence-band top lies 0.30 eV below r²SCAN's, and its conduction-band bottom 0.17 eV above r²SCAN's, whose gap is 1.35 eV with the supercell's settings. The 4f electrons of Tb and Er are held in the core, so any band edge, level or trapping that they would bring is left out. Unless it is said below, a deep level stays put while those edges move, so its depth changes by that edge's shift.", "The level (0/−1) is shallow: no deeper state of its hole was found by a search that began in PBEsol, and a hydrogen-like model with a calculated band mass of 0.56 free-electron masses binds it by roughly 0.024 eV.", "At a charge of −1, it has 6 Se at 2.81 to 2.85 Å, where Er had 6 Se at 2.83 to 2.89 Å.", "With the Fermi level less than 1.07 eV below the conduction-band bottom its energy is below zero, so it would form until it had pushed the Fermi level back."]}, "run_times": {"this_property": ["Our DFT code, r²SCAN single point (8 atoms, 48 k-points): 22 s on 4 vCPUs (Intel Xeon).", "Our DFT code, HSE06 single point with band energies (8 atoms, 105 k-points, bands at 3 k-points): 94 s on 16 vCPUs (AMD EPYC).", "Our DFT code, r²SCAN single point with band energies (8 atoms, 108 k-points, bands at 4 k-points): 29 s on 4 vCPUs (Intel Xeon).", "Our DFT code, r²SCAN DFPT Γ-point phonons, permittivity and Born charges with their ground state (8 atoms, 128 k-points, 1,024-point k-mesh for the field's response in a reduced basis): 8.3 min on 16 vCPUs (Intel Xeon).", "pydefect, finite-size charge corrections, 8 runs: 2 s each on 4 vCPUs (Intel Xeon), summing to 16 s.", "Its runs, timed or not, include those on the perfect crystal, and any on an element, but not those behind its hull of competing phases."]}}